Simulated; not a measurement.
{"formula": "ScPt2Ge", "space_group": "P6_3/mmc", "property": "electric field gradients and quadrupole couplings", "method": {"name": "r²SCAN", "program": "dft", "known_error": "These runs use's own PAW data, which differ from the ground state's."}, "notes": ["The gradients are for atoms at rest. Vzz is the tensor's principal value of largest size. A coupling is the size of eQVzz/h, for the isotope's tabulated quadrupole moment Q (Stone, IAEA, INDC(NDS)-0833, 2021).", "Spin–orbit coupling is left out, which can move the gradients at and beside Pt. In our tests it moved some heavy elements' by next to nothing, and Bi's in Bi₂Se₃ by over half.", "We haven't compared a gradient at Pt with measurement, so the known error doesn't cover it."], "caution": "Some of these results are doubtful; see the notes after them.", "structure": {"cell": {"a": 4.252, "c": 8.699}, "sites": [["Sc", "2c", "1/3", "2/3", 0.25], ["Pt", "4f", "1/3", "2/3", 0.5878], ["Ge", "2a", 0, 0, 0]], "relaxed_in": "r²SCAN", "starting_structure": "a guess, made by putting other elements into a known structure and scaling its cell"}, "values": {"sites": {"Sc": {"Vzz_1e21_V_per_m2": -1.54, "asymmetry": 0.0, "isotope": "45Sc", "quadrupole_coupling_size_MHz": 8.2, "highest_NQR_line_MHz": 1.76}, "Pt": {"Vzz_1e21_V_per_m2": -16.3, "asymmetry": 0.0, "Vzz_axis": "along c (towards a neighbouring Pt)"}, "Ge": {"Vzz_1e21_V_per_m2": 11.6, "asymmetry": 0.0, "isotope": "73Ge", "quadrupole_coupling_size_MHz": 54.8, "highest_NQR_line_MHz": 9.14}}}, "ground_state": {"method": "r²SCAN", "program": "dft", "energy_above_hull_meV_per_atom": 29, "magnetic_order": "none"}, "notes_on_the_results": {"notes": ["By Löwdin's projections in the DFT code, Pt's d orbitals hold 9.00 electrons, and dxy + dx²−y² − (dxz + dyz)/2 − dz² is −0.10, with z along the axis of Vzz. These counts move charge from anions to cations, so they compare only between sites with like neighbours, and to about 0.03 electron. A positive imbalance makes Vzz more positive, but uneven p orbitals, which aren't counted, often outweigh it.", "The gradient at Pt is what is left of large parts that cancel.", "At Sc and Ge, a coarser mesh of k-points may change the gradient by up to a quarter, or by 0.04 × 10²¹ V/m² where it is small.", "The remaining notes are on the crystal's structure and ground state.", "The crystal lies 29 meV per atom above another structure of this formula, one built by analogy with a form of ScPt₂Si, in space group Cmcm."]}, "run_times": {"this_property": ["r²SCAN single point with electric field gradients (8 atoms, 3,610 k-points): 89 s on 4 vCPUs (Intel Xeon).", "r²SCAN single point with electric field gradients on a coarser k-mesh as a check (8 atoms, 1,800 k-points): 32 s on 4 vCPUs (Intel Xeon).", "r²SCAN single point (8 atoms, 864 k-points): 11 s on 4 vCPUs (AMD EPYC).", "Together these used 8.8 vCPU-minutes."]}}